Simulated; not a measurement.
{"formula": "Ag2MnV2Te6", "space_group": "C2/m", "property": "magnetic ground state among collinear orders", "method": {"name": "r²SCAN+rVV10", "program": "dft", "known_error": "On metals of V to Ni other than oxides and halides in our tests, it told rightly whether a magnet has a net moment or is an antiferromagnet in 82 of 96, made strong magnets' net moments 14% too large on average, and gave moments to 13 of 22 that have no magnetic order. Its competing phases and elements may have used any of our builds. Put on one zero, their energies agreed within 0.13 meV per atom in nine of ten, but about one magnetic run in fifty ended in another state."}, "notes": ["The moments are spins alone, and a site's is that within a sphere whose radius is about 0.4 of its atom's shortest bond.", "A label such as Te1 counts that element's sites, in the structure's order.", "The values with spin–orbit coupling rest on a further run, with no atom moved and the spins started along c. All the others leave it out.", "The polarisation is averaged over about 0.1 eV.", "Moments that are too large can reverse the polarisation's sign, as they do in iron.", "In our tests, without rVV10, r²SCAN made most magnetic metals' net moments too large, a few by over half. A weak moment can be several times too large, and even a large one may not be real."], "caution": "Some of these results are doubtful; see the notes after them.", "structure": {"cell": {"a": 6.824, "b": 11.639, "c": 7.352, "beta": 105.77}, "sites": [["Ag", "4g", 0, 0.1777, 0], ["Mn", "2c", 0, 0, 0.5], ["V", "4h", 0, 0.3515, 0.5], ["Te", "4i", 0.2557, 0, 0.2613], ["Te", "8j", 0.2239, 0.1715, 0.7166]], "relaxed_in": "r²SCAN+rVV10", "starting_structure": "a calculated one from the Alexandria database"}, "values": {"magnetic_order": "ferromagnetic", "kind_of_order_is_decided_in_this_method": false, "net_moment_μB_per_formula_unit": 7.34, "magnetisation_T": 0.3, "site_moments_μB": {"Mn": 3.86, "V": 2.09, "Te1": -0.18, "Te2": -0.15}, "spin_polarisation_at_fermi_level_percent": 64, "with_spin_orbit": {"sizes_of_spin_moments_μB": {"Mn": 3.87, "V": 2.11, "Te": 0.15}, "net_spin_moment_μB_per_formula_unit": 7.51}, "without_it_on_the_same_k_points": {"sizes_of_spin_moments_μB": {"Mn": 3.86, "V": 2.09, "Te": 0.15}, "net_spin_moment_μB_per_formula_unit": 7.38}, "list_of_orders": [{"order": "parallel spins", "energy_meV_per_magnetic_atom": 0}, {"order": "spins opposed in none of the V–V pairs at 3.46 Å, none of the Mn–V pairs at 3.83 Å, none at 4.09 Å and all of the Mn–Mn pairs at 7.35 Å", "energy_meV_per_magnetic_atom": 3.2}, {"order": "spins opposed in none of the V–V pairs at 3.46 Å, none of the Mn–V pairs at 3.83 Å, all at 4.09 Å and none of the Mn–Mn pairs at 7.35 Å", "energy_meV_per_magnetic_atom": 44}, {"order": "Mn opposed to V (spins opposed in none of the V–V pairs at 3.46 Å, all of the Mn–V pairs at 3.83 Å, all at 4.09 Å and none of the Mn–Mn pairs at 7.35 Å)", "energy_meV_per_magnetic_atom": 84}, {"order": "spins opposed in all of the V–V pairs at 3.46 Å, half of the Mn–V pairs at 3.83 Å, half at 4.09 Å and all of the Mn–Mn pairs at 7.35 Å", "energy_meV_per_magnetic_atom": 128}]}, "ground_state": {"method": "r²SCAN+rVV10", "program": "dft", "energy_above_hull_meV_per_atom": 104}, "notes_on_the_results": {"notes": ["By their coarse meshes of k-points, the list's energies can be several meV off.", "The magnetic order is undecided, since the lowest states are too close to rank with confidence. One of them has opposed spins and no net moment, and the values are for another.", "This is the lowest state found from 15 collinear starts. The list's distances and energies, per Mn or V atom, are from rougher runs with fewer k-points, on the structure relaxed from parallel spins. With the two compared states relaxed and with the full k-points, the best other state lies 2.1 meV per Mn or V atom higher. The list leaves out further states, from +60 up."]}}